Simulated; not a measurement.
{"formula": "LiAuF6", "space_group": "R-3", "property": "elastic stiffness", "method": {"name": "r²SCAN, from the stresses under strains of about 1% with the atoms relaxed, at 0 K", "program": "dft", "known_error": "In our tests of r²SCAN on semiconductors and insulators without moments, the bulk modulus was typically 6% from the measured one (167 crystals), and the shear modulus 4%, mostly too high (57)."}, "notes": ["The constants are the independent ones, in Voigt's notation, with x along a and y in the plane of a and b.", "The first three moduli are a polycrystal's, as Hill's means of Reuss's and Voigt's bounds, and they give the sound speeds and the Debye temperature. The hydrostatic bulk modulus is a single crystal's, in the limit of zero pressure. The minimum conductivity is Cahill's estimate of what vibrations alone would carry in the same solid fully disordered, at high temperature, and isn't the crystal's.", "An elastically stable crystal can still have unstable vibrations.", "The values leave out spin–orbit coupling.", "The remaining notes are on the crystal's structure and ground state.", "In our tests on compounds of Rh, Ir, Pd, Pt or Au with oxygen or a halogen, the gap in r²SCAN was typically 30 to 50% narrower than HSE06's, which may itself be too wide."], "structure": {"cell": {"a": 4.961, "c": 13.644}, "sites": [["Li", "3a", 0, 0, 0], ["Au", "3b", 0, 0, 0.5], ["F", "18f", 0.0125, 0.3615, 0.248]], "relaxed_in": "r²SCAN", "starting_structure": "a calculated one from the Materials Project"}, "values": {"bulk_modulus_GPa": 25.7, "shear_modulus_GPa": 18.4, "young_modulus_GPa": 44.5, "poisson_ratio": 0.21, "elastically_stable": true, "elastic_constants_GPa": {"C11": 43.2, "C12": 6.3, "C13": 21.3, "C33": 58.9, "C44": 24.7, "C14": -7.8, "C15": -0.8}, "density_g_per_cm3": 5.45, "hydrostatic_bulk_modulus_GPa": 24.5, "bulk_modulus_bounds_GPa": [24.5, 27.0], "shear_modulus_bounds_GPa": [16.7, 20.0], "universal_anisotropy_index": 1.1, "bulk_over_shear_modulus": 1.4, "young_moduli_along_x_y_z_GPa": [33.0, 33.0, 40.6], "linear_compressibilities_along_x_y_z_per_TPa": [18.7, 18.7, 3.44], "longitudinal_sound_speed_km_per_s": 3.04, "transverse_sound_speed_km_per_s": 1.84, "mean_sound_speed_km_per_s": 2.03, "debye_temperature_K": 263, "minimum_lattice_thermal_conductivity_W_per_m_K": 0.71}, "ground_state": {"method": "r²SCAN", "program": "dft", "energy_above_hull_meV_per_atom": 0, "magnetic_order": "none"}, "run_times": {"this_property": ["r²SCAN relaxation in a fixed cell for the elastic constants, 4 runs (8 atoms, 6×6×6 k-mesh): from 8 s to 11 s (both of those: 4 steps) on 16 vCPUs (AMD EPYC), summing to 36 s.", "r²SCAN relaxation in a fixed cell for the elastic constants (8 atoms, 6×6×6 k-mesh, 1 step): 11 s on 4 vCPUs (AMD EPYC).", "Together these used 10 vCPU-minutes."]}}